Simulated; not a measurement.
{"about": "The threshold displacement energy is the least kinetic energy that one atom of a crystal has to be given for a defect to be left behind. It decides which ions and electrons damage the crystal in plasma etching, ion implantation and electron microscopy, and it depends strongly on the direction of the kick.", "case": "C, bonded to 4 Si, in SiC (4H structure), kicked in one direction (about 3° off the line of one of its bonds, away from that neighbour, 68° from pointing at a bonded neighbour)", "series": ["Displacing C, bonded to 4 Si, in SiC (4H structure), as the kick's direction (indexed in hexagonal axes) changes", "Displacing an atom X, bonded to 4 A, in crystals AX of the 4H structure, with the kick's direction fixed (about 3° off the line of one of its bonds, away from that neighbour, 68° from pointing at a bonded neighbour), as the crystal changes"], "method": "Born–Oppenheimer molecular dynamics in r²SCAN, in VASP (plane waves to 400 eV, the PAW files Si_GW, C_GW_new, the Γ point alone, no spin, and Gaussian smearing of 0.1 eV), in a cell of 192 atoms at the lattice constants of r²SCAN. One atom of the relaxed crystal is given the kick, and our own velocity Verlet integrator moves the atoms on VASP's forces. Friction on the half of the atoms that lie farthest from the kick stands in for the rest of the crystal. A trajectory ends once every atom is back on a site of its own element, though not necessarily its first one, or once the damage has stopped changing. What is left is then relaxed, and counts as damage if an atom is still out of place and the cell lies over 0.5 eV above the perfect one. The kick is raised in strides of 20%, or more while no atom gets far, and the first stride that leaves damage is halved. Where an atom first went over 1.8 bonds and came back, at under two thirds of the threshold, the kicks 9.5% on either side are tried too. Of this element's two sites, the struck one is that with an atom of the other element 3.15 Å away along c.", "limits": "The nuclei are classical and start at rest, with no thermal or zero-point motion, which would blur the threshold. The electrons stay in their lowest state without spin, so excited states and doping play no part. The cell as a whole is neutral, though a vacancy and an interstitial in it can take opposite charges. Damage counts as lasting if it's still there at the end, however small the barrier to its healing, so much of it may not survive at room temperature. A stronger kick doesn't always leave more damage, and a narrow window of damage can be missed between the kicks that were tried, or below them.", "tests_of_the_method": "The cell's size, the friction and the rules for ending a trajectory were tested without DFT, on 180 thresholds in eight classical models of Si, diamond, SiC, GaN, CdTe, quartz and MgO, against longer runs in cells of about 4,000 atoms with no friction, and with the damage relaxed in both. Of the thresholds for any damage, 60% were the same and 86% within 20%, but 8% differed by over a factor of 1.5, and those for a vacancy and an interstitial did about as well. In the same models a search in steps of 9.5% found a lower window of damage in a tenth of the cases, a median 30% lower. The PAW files' errors at short range are from two free atoms' energy in r²SCAN, in VASP at 400 eV, less that with all electrons, in PySCF. Of 24 relaxed vacancy–interstitial pairs that were drawn at random (in Al2O3, AlN, GaAs, Ge, MgO, Si3N4, SiC, SiGe, SiO2), and run for 0.5 ps at about 250 K, 24 lasted. ", "lab_check": "In tetrahedral semiconductors this method passed its check against measurements. It sets r²SCAN's least threshold for a vacancy and an interstitial, over 10 to 16 directions, against one study's least threshold for each atom, as measured by irradiation with electrons: Si in Si, 10.4 against 12.9 eV (−19%, Loferski and Rappaport, Phys. Rev. 111, 432 (1958)); Ge in Ge, 9.52 against 14.5 eV (−34%, Loferski and Rappaport, Phys. Rev. 111, 432 (1958)); C in diamond, 31.1 against 35 eV (−11%, Phys. Rev. B 14, 3690 (1976)); C in SiC (3C), 18 against 21 eV (−14%, Limoge, C. R. Physique 9, 370 (2008)); As in GaAs, 10.4 against 10 eV (+4%, Barry et al., IEEE Trans. Nucl. Sci. 37, 1726 (1990)); P in InP, 10.4 against 8 eV (+30%, Massarani and Bourgoin, Phys. Rev. B 34, 2470 (1986)); Ga in GaN, 23.7 against 19 eV (+25%, IEEE Trans. Nucl. Sci. (2002)). The median error is 19%, against a pass mark of 25%. Of the 13 pairs whose measured values differ by a factor of 1.5 or more, 11 are in the right order, against a mark of 80%, and the error in their log ratios is 32% of those ratios' size, against a mark of 50%. Our rule for an empty site was changed after InP's first results had been seen. That is 7 of the 14 atoms that were planned, and the rest were left out for their cost and their little use in chips. Indium in InP wasn't among them, as its two measurements disagree (3 to 4 eV, and 6.7), but our 10.4 eV is at least 55% over both, and with 6.7 the pairs' order would just miss its mark. Our damage may be among any element and has to last only a picosecond or less, whereas a measurement is put down to one element, and sees only defects that last far longer.", "crystal_in_r²SCAN": {"name": "SiC (4H structure)", "axes_in_which_directions_are_indexed_Å": {"a": [3.077, 0.0, 0.0], "b": [-1.539, 2.665, 0.0], "c": [0.0, 0.0, 10.075]}, "volume_per_atom_Å³": 10.33, "masses_Da": {"Si": 28.08, "C": 12.01}, "shortest_distance_between_the_supercell's_images_Å": 13.7, "the_struck_atom's_bonds_Å": {"Si": [1.88, 1.89, 1.89, 1.89]}, "the_struck_atom's_Bader_charge": -2.74, "mean_Bader_charges": {"Si": 2.74, "C": -2.74}}, "direction": {"name": "about 3° off the line of one of its bonds, away from that neighbour, 68° from pointing at a bonded neighbour", "unit_vector": [0.786, 0.493, -0.372], "atoms_near_its_line": [{"element": "Si", "ahead_Å": 0.54, "aside_Å": 1.81}, {"element": "Si", "ahead_Å": 0.64, "aside_Å": 1.77}, {"element": "Si", "ahead_Å": 0.7, "aside_Å": 1.75}, {"element": "C", "ahead_Å": 2.53, "aside_Å": 1.76}, {"element": "C", "ahead_Å": 2.58, "aside_Å": 1.67}, {"element": "Si", "ahead_Å": 3.12, "aside_Å": 1.81}, {"element": "Si", "ahead_Å": 3.23, "aside_Å": 1.62}]}, "threshold_displacement_energy_in_r²SCAN": {"for_any_lasting_damage": {"eV": 21.6, "between_eV": [20.6, 22.6]}, "for_a_vacancy_and_an_interstitial": {"eV": 21.6, "between_eV": [20.6, 22.6]}, "about": "Each is the middle of the two kicks that it lies between. The second needs an empty site: one that is left over when as many sites as possible are each given an atom of their own, within 0.8 of their shortest bond, or 0.65 for an atom of another element that has a nearer site. The second is usually sought up to three times the first, or 153 eV. The first also counts switched bonds and swapped atoms, if they cost over 0.5 eV. Either counts damage among any of the crystal's elements, and not only the struck one."}, "kicks_tried_in_r²SCAN": [{"kick_eV": 11.9, "outcome": "no damage: the crystal healed", "farthest_move_of_the_struck_atom_Å": 1.63, "most_kinetic_energy_of_another_atom_eV": 2.4, "fs": 249, "steps": 158, "drift_in_energy_as_percent_of_the_kick": 1.4}, {"kick_eV": 14.3, "outcome": "no damage: the crystal healed", "farthest_move_of_the_struck_atom_Å": 1.85, "most_kinetic_energy_of_another_atom_eV": 2.1, "fs": 77, "steps": 53, "drift_in_energy_as_percent_of_the_kick": 0.4}, {"kick_eV": 17.2, "outcome": "no damage: the crystal healed", "farthest_move_of_the_struck_atom_Å": 3.03, "most_kinetic_energy_of_another_atom_eV": 3.1, "fs": 248, "steps": 110, "drift_in_energy_as_percent_of_the_kick": 0.3}, {"kick_eV": 20.6, "outcome": "no damage: the crystal healed, after 2 C atoms had changed places", "farthest_move_of_the_struck_atom_Å": 4.27, "most_kinetic_energy_of_another_atom_eV": 2.1, "fs": 286, "steps": 123, "drift_in_energy_as_percent_of_the_kick": 0.3}, {"kick_eV": 22.6, "outcome": "damage (empty sites: 1 C; atoms between sites or sharing one: 2 C)", "farthest_move_of_the_struck_atom_Å": 6.03, "most_kinetic_energy_of_another_atom_eV": 0.8, "stored_energy_eV": 11.87, "fs": 330, "steps": 142, "drift_in_energy_as_percent_of_the_kick": -0.5}, {"kick_eV": 24.8, "outcome": "damage (empty sites: 1 C; atoms between sites or sharing one: 2 C)", "farthest_move_of_the_struck_atom_Å": 5.65, "most_kinetic_energy_of_another_atom_eV": 2.0, "stored_energy_eV": 11.69, "fs": 348, "steps": 172, "drift_in_energy_as_percent_of_the_kick": 0.7}], "course_of_the_weakest_damaging_kick_in_r²SCAN": {"kick_eV": 22.6, "columns": ["fs", "the struck atom's distance from its site, Å", "its kinetic energy, eV", "the cell's potential energy, eV"], "rows": [[2.36, 0.44, 20.98, 1.64], [3.55, 0.66, 19.59, 3.02], [4.77, 0.87, 18.05, 4.52], [7.33, 1.29, 14.42, 8.03], [10.92, 1.78, 9.06, 13.13], [16.38, 2.36, 5.94, 15.89], [24.41, 3.08, 4.85, 16.12], [36.0, 3.96, 2.29, 18.19], [54.6, 4.45, 1.36, 18.48], [80.75, 4.91, 0.16, 18.11], [122.53, 4.74, 0.21, 17.04], [180.21, 5.86, 0.08, 16.71], [270.06, 5.89, 0.08, 15.63]], "highest_potential_energy": {"eV": 19.09, "as_percent_of_the_kick": 84, "fs": 71.0, "the_struck_atom's_distance_from_its_site_Å": 4.94}, "most_kinetic_energy_of_another_atom": {"element": "C", "eV": 0.79, "fs": 46.6}, "closest_approaches_Å": {"C–C": 1.24, "C–Si": 1.6, "Si–Si": 2.4}, "error_of_the_PAW_files_for_two_free_atoms_that_close_as_percent_of_the_kick": {"C–C": 0.1, "C–Si": 0.0}}, "what_it_leaves_in_r²SCAN": {"kick_eV": 22.6, "the_struck_atom_ends": "sharing a site of C with an atom of C, 5.9 Å from its start", "empty_sites": [{"element": "C", "from_the_struck_atom's_site_Å": 0.0}], "atoms_out_of_place": 2, "those_atoms": [{"atom": "the struck C (number 4)", "moved_Å": 5.92, "nearest_site": "C", "from_that_site_Å": 0.73, "from_the_nearest_empty_site_or_its_periodic_image_Å": 5.92, "shares_that_site_with_number": 95, "neighbours_Å": [["C", 1.36], ["Si", 1.79], ["Si", 1.88], ["Si", 2.12]]}, {"atom": "another C (number 95)", "moved_Å": 0.73, "nearest_site": "C", "from_that_site_Å": 0.73, "from_the_nearest_empty_site_or_its_periodic_image_Å": 5.23, "shares_that_site_with_number": 4, "neighbours_Å": [["C", 1.36], ["Si", 1.79], ["Si", 1.9], ["Si", 2.01]]}], "atoms_that_took_a_like_atom's_site": 0, "stored_energy_eV": 11.87, "stored_as_percent_of_the_kick": 53}, "energies_by_method": {"about": "Single points in VASP, without spin, on the r²SCAN structures from the kick of 22.6 eV, each less the perfect cell's energy in the same method. They show how far the methods agree on the energies behind the threshold, and aren't thresholds themselves.", "potential_energy_of_its_highest_frame": {"r²SCAN": {"eV": 19.09}, "PBEsol": {"eV": 17.34, "percent_over_r²SCAN": -9.2}, "RPBE": {"eV": 17.69, "percent_over_r²SCAN": -7.4}, "HSE06": {"eV": 19.3, "percent_over_r²SCAN": 1.1}, "with_other_settings": {"r²SCAN on four k-points": {"eV": 19.03, "percent_over_r²SCAN": -0.3}}, "the_methods_agree_on_its_sign": true}, "energy_stored_in_the_relaxed_damage": {"r²SCAN": {"eV": 11.87}, "PBEsol": {"eV": 10.84, "percent_over_r²SCAN": -8.7}, "RPBE": {"eV": 11.1, "percent_over_r²SCAN": -6.5}, "HSE06": {"eV": 11.86, "percent_over_r²SCAN": -0.2}, "with_other_settings": {"r²SCAN on four k-points": {"eV": 11.86, "percent_over_r²SCAN": -0.1}}, "the_methods_agree_on_its_sign": true}, "spin": "In r²SCAN, a start from parallel moments on the atoms around the damage finds no lower state with spin."}, "projectiles_from_r²SCAN's_threshold_for_any_damage": {"about": "The least energy with which each could hand a free atom of this element 21.6 eV, in one head-on collision. These aren't a real ion's thresholds: it loses energy on its way in and pushes on several atoms at once, but in a compound can hand on more by way of another element's atom.", "ions_eV": {"H": 75.6, "He": 28.8, "B": 21.7, "F": 22.8, "Ar": 30.4, "As": 45.3, "Xe": 70.3}, "electron_keV": 107.0}, "structures": {"about": "Lengths are in Å, positions are Cartesian, and atoms are counted from 0.", "primitive_cell": {"symbols": ["Si", "Si", "Si", "Si", "C", "C", "C", "C"], "cell": [[3.0771, 0.0, 0.0], [-1.5386, 2.6649, 0.0], [0.0, 0.0, 10.075]], "positions": [[1.5386, 2.6649, 10.0748], [0.0, 0.0, 5.0373], [0.0, 1.7766, 2.519], [1.5386, 0.8883, 7.5565], [0.0, 0.0, 1.8881], [0.0, 0.0, 6.9256], [0.0, 1.7766, 4.4136], [1.5386, 0.8883, 9.4511]]}, "struck_atom_of_the_primitive_cell": 4, "supercell_in_primitive_vectors": [[-3, 0, 1], [3, 0, 1], [5, 4, 0]], "struck_atom_of_the_supercell": {"number": 4, "starts_at": [-6.155, 0.0, 11.963]}, "supercell_after_the_kick_of_22.6_eV": {"symbols": ["Si", "Si", "Si", "Si", "C", "C", "C", "C", "Si", "Si", "Si", "Si", "C", "C", "C", "C", "Si", "Si", "Si", "Si", "C", "C", "C", "C", "Si", "Si", "Si", "Si", "C", "C", "C", "C", "Si", "Si", "Si", "Si", "C", "C", "C", "C", "Si", "Si", "Si", "Si", "C", "C", "C", "C", "Si", "Si", "Si", "Si", "C", "C", "C", "C", "Si", "Si", "Si", "Si", "C", "C", "C", "C", "Si", "Si", "Si", "Si", "C", "C", "C", "C", "Si", "Si", "Si", "Si", "C", "C", "C", "C", "Si", "Si", "Si", "Si", "C", "C", "C", "C", "Si", "Si", "Si", "Si", "C", "C", "C", "C", "Si", "Si", "Si", "Si", "C", "C", "C", "C", "Si", "Si", "Si", "Si", "C", "C", "C", "C", "Si", "Si", "Si", "Si", "C", "C", "C", "C", "Si", "Si", "Si", "Si", "C", "C", "C", "C", "Si", "Si", "Si", "Si", "C", "C", "C", "C", "Si", "Si", "Si", "Si", "C", "C", "C", "C", "Si", "Si", "Si", "Si", "C", "C", "C", "C", "Si", "Si", "Si", "Si", "C", "C", "C", "C", "Si", "Si", "Si", "Si", "C", "C", "C", "C", "Si", "Si", "Si", "Si", "C", "C", "C", "C", "Si", "Si", "Si", "Si", "C", "C", "C", "C", "Si", "Si", "Si", "Si", "C", "C", "C", "C"], "cell": [[-9.2314, 0.0, 10.075], [9.2314, 0.0, 10.075], [9.2314, 10.6595, 0.0]], "positions": [[-4.61, 2.66, 20.15], [-6.17, 0.01, 15.12], [-6.31, 1.7, 12.68], [-4.61, 0.89, 17.63], [-1.1, 1.42, 9.24], [-6.14, 0.0, 17.01], [-6.18, 1.8, 14.55], [-4.6, 0.89, 19.52], [-1.53, 2.65, 20.15], [-3.1, 0.0, 15.07], [-3.09, 1.77, 12.59], [-1.53, 0.88, 17.62], [-3.05, -0.01, 11.98], [-3.08, 0.0, 16.97], [-3.08, 1.78, 14.48], [-1.52, 0.88, 19.52], [-3.08, 5.3, 20.14], [-4.62, 2.67, 15.12], [-4.64, 4.4, 12.6], [-3.07, 3.54, 17.63], [-4.68, 2.57, 11.97], [-4.61, 2.66, 17.01], [-4.62, 4.44, 14.49], [-3.07, 3.53, 19.52], [1.54, 2.69, 10.08], [0.0, 0.0, 5.03], [-0.04, 1.8, 2.52], [1.54, 0.89, 7.55], [-0.03, 0.03, 1.89], [0.05, -0.03, 6.89], [-0.01, 1.79, 4.41], [1.57, 0.88, 9.45], [1.57, 2.64, 20.17], [0.0, 0.0, 15.12], [0.0, 1.79, 12.59], [1.58, 0.87, 17.67], [0.0, 0.0, 11.94], [0.02, 0.0, 17.02], [0.0, 1.78, 14.49], [1.62, 0.83, 19.62], [0.01, 5.3, 20.15], [-1.54, 2.67, 15.11], [-1.53, 4.49, 12.63], [0.01, 3.54, 17.64], [-1.54, 2.71, 12.0], [-1.54, 2.66, 17.0], [-1.53, 4.46, 14.51], [0.02, 3.52, 19.53], [-1.55, 7.95, 20.15], [-3.08, 5.33, 15.12], [-3.08, 7.1, 12.6], [-1.54, 6.21, 17.63], [-3.09, 5.31, 11.97], [-3.08, 5.32, 17.0], [-3.08, 7.1, 14.49], [-1.53, 6.18, 19.52], [4.63, 2.63, 20.16], [3.08, 0.0, 15.11], [3.07, 1.78, 12.59], [4.64, 0.88, 17.6], [3.08, 0.0, 11.96], [3.09, -0.01, 17.0], [3.07, 1.78, 14.49], [4.68, 0.87, 19.49], [3.09, 5.31, 20.15], [1.54, 2.66, 15.12], [1.53, 4.46, 12.6], [3.09, 3.54, 17.64], [1.53, 2.68, 11.97], [1.55, 2.65, 17.02], [1.54, 4.44, 14.5], [3.1, 3.53, 19.53], [1.57, 7.95, 20.16], [0.0, 5.34, 15.12], [0.02, 7.18, 12.61], [1.55, 6.21, 17.63], [0.02, 5.39, 11.98], [0.01, 5.32, 17.01], [0.0, 7.12, 14.5], [1.56, 6.18, 19.53], [0.12, 10.56, 20.15], [-1.54, 8.0, 15.12], [-1.55, 9.78, 12.6], [0.0, 8.87, 17.63], [-1.54, 8.0, 11.96], [-1.54, 7.99, 17.01], [-1.54, 9.78, 14.49], [0.03, 8.81, 19.53], [7.77, 2.92, 20.23], [6.14, 0.0, 15.09], [6.14, 1.78, 12.59], [7.77, 0.85, 17.56], [6.14, 0.0, 11.96], [6.15, 0.0, 16.96], [6.14, 1.78, 14.47], [7.54, 0.2, 19.33], [6.15, 5.35, 20.15], [4.61, 2.67, 15.11], [4.61, 4.45, 12.59], [6.16, 3.55, 17.62], [4.6, 2.67, 11.96], [4.62, 2.67, 17.0], [4.61, 4.45, 14.49], [6.16, 3.57, 19.53], [4.62, 8.0, 20.15], [3.08, 5.33, 15.11], [3.07, 7.12, 12.6], [4.62, 6.22, 17.62], [3.06, 5.34, 11.96], [3.08, 5.32, 17.0], [3.06, 7.11, 14.49], [4.62, 6.22, 19.52], [3.11, 10.65, 20.15], [1.54, 8.0, 15.12], [1.54, 9.95, 12.67], [3.08, 8.88, 17.63], [1.59, 8.12, 11.97], [1.55, 7.99, 17.01], [1.53, 9.78, 14.52], [3.09, 8.88, 19.53], [9.27, 5.43, 20.17], [7.67, 2.68, 15.1], [7.69, 4.45, 12.59], [9.21, 3.56, 17.65], [7.67, 2.67, 11.96], [7.67, 2.68, 16.96], [7.69, 4.46, 14.47], [9.3, 3.71, 19.55], [7.69, 8.01, 20.15], [6.15, 5.34, 15.11], [6.16, 7.09, 12.59], [7.69, 6.22, 17.63], [6.15, 5.32, 11.96], [6.16, 5.34, 17.0], [6.15, 7.12, 14.48], [7.69, 6.24, 19.53], [6.17, 10.66, 20.15], [4.6, 8.01, 15.07], [4.59, 9.75, 12.4], [6.15, 8.89, 17.62], [4.62, 7.94, 11.94], [4.62, 8.01, 16.98], [4.56, 9.8, 14.39], [6.16, 8.89, 19.52], [12.3, 5.31, 20.15], [10.74, 2.68, 15.14], [10.76, 4.45, 12.6], [12.3, 3.55, 17.63], [10.73, 2.69, 11.97], [10.75, 2.67, 17.02], [10.76, 4.45, 14.49], [12.31, 3.54, 19.53], [10.79, 8.04, 20.15], [9.22, 5.34, 15.12], [9.23, 7.1, 12.59], [10.77, 6.23, 17.63], [9.23, 5.33, 11.96], [9.23, 5.34, 17.0], [9.23, 7.11, 14.48], [10.8, 6.27, 19.53], [9.25, 10.66, 20.16], [7.69, 8.0, 15.11], [7.7, 9.75, 12.59], [9.24, 8.88, 17.63], [7.7, 7.98, 11.96], [7.69, 8.0, 17.0], [7.69, 9.78, 14.49], [9.24, 8.89, 19.53], [13.81, 7.87, 20.13], [12.3, 5.33, 15.11], [12.32, 7.1, 12.6], [13.84, 6.2, 17.62], [12.31, 5.32, 11.96], [12.3, 5.33, 17.0], [12.31, 7.1, 14.49], [13.83, 6.14, 19.51], [12.49, 10.54, 20.2], [10.77, 7.99, 15.11], [10.78, 9.77, 12.59], [12.32, 8.87, 17.61], [10.78, 7.99, 11.97], [10.77, 8.0, 16.99], [10.77, 9.78, 14.48], [12.33, 8.83, 19.49], [15.26, 10.45, 20.21], [13.85, 7.99, 15.11], [13.84, 9.77, 12.59], [15.39, 8.88, 17.64], [13.85, 7.99, 11.96], [13.85, 7.98, 16.99], [13.84, 9.76, 14.48], [15.31, 8.72, 19.53]]}}, "run_times": ["r²SCAN relaxation of the crystal's own cell in VASP (8 atoms): 116 s on 16 vCPUs (AMD EPYC).", "r²SCAN relaxation in VASP (192 atoms): 622 s on 32 vCPUs (AMD EPYC).", "a leg of a r²SCAN trajectory in VASP, 15 runs (192 atoms): 469 to 3,760 s each on 32 vCPUs (AMD EPYC, Intel Xeon).", "r²SCAN relaxation after a trajectory, in VASP, 2 runs (192 atoms): 470 to 623 s each on 32 vCPUs (AMD EPYC).", "single points in VASP (r²SCAN, PBEsol, RPBE), 3 runs (192 atoms): 193 to 808 s each on 32 vCPUs (AMD EPYC, Intel Xeon).", "single point in VASP (r²SCAN), 4 runs (192 atoms): 316 to 448 s each on 32 vCPUs (AMD EPYC).", "single points in VASP (r²SCAN, HSE06), 3 runs (192 atoms): 927 to 1,263 s each on 32 vCPUs (AMD EPYC, Intel Xeon).", "r²SCAN single point in VASP, with Bader's charges by critic2 (192 atoms): 201 s on 32 vCPUs (AMD EPYC)."]}